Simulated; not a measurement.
{"formula": "HfPtAg", "space_group": "P4/nmm", "property": "Bader charges", "method": {"name": "r²SCAN, with Bader's analysis of the density", "program": "our DFT code", "known_error": "In our tests on over 100 crystals, our DFT code's and VASP's mean charges of an element differed by 0.01 e in the median, and by about 0.3 e at most, in perchlorates, where our DFT code's match a calculation with all the electrons."}, "notes": ["A Bader charge is not an oxidation state: in a salt it's usually smaller, and in an alloy it also counts how the atoms share the space.", "Our own script averages the atoms' charges, and gives any maximum of the density on a bond between two like atoms of a non-metal or metalloid to those atoms.", "Electrons between the atoms, as in an electride, count as an atom's unless the density has a maximum there.", "The values leave out spin–orbit coupling."], "structure": {"origin_choice": 2, "cell": {"a": 3.515, "c": 8.709}, "sites": [["Hf", "2c", 0.25, 0.25, 0.2288], ["Pt", "2c", 0.25, 0.25, 0.9041], ["Ag", "2c", 0.25, 0.25, 0.5766]], "relaxed_in": "r²SCAN", "starting_structure": "a calculated one from the Open Quantum Materials Database"}, "values": {"mean_charges_e": {"Hf": 1.85, "Pt": -1.29, "Ag": -0.55}, "mean_basin_volumes_Å3": {"Hf": 13.0, "Pt": 21.2, "Ag": 19.6}}, "ground_state": {"method": "r²SCAN", "program": "our DFT code", "energy_above_hull_meV_per_atom": 90, "magnetic_order": "none"}, "run_times": {"this_property": ["Our DFT code, r²SCAN single point with Bader charges (6 atoms, 784 k-points): 22 s on 4 vCPUs (AMD EPYC)."]}}